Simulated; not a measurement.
{"formula": "PdS6Br2", "space_group": "P-1", "property": "Bader charges", "method": {"name": "r²SCAN+rVV10, with Bader's analysis of the density", "program": "our DFT code", "known_error": "In our tests on over 100 crystals, our DFT code's and VASP's mean charges of an element differed by 0.01 e in the median, and by about 0.3 e at most, in perchlorates, where our DFT code's match a calculation with all the electrons."}, "notes": ["A Bader charge is not an oxidation state: in a salt it's usually smaller, and in an alloy it also counts how the atoms share the space.", "Our own script averages the atoms' charges, and gives any maximum of the density on a bond between two like atoms of a non-metal or metalloid to those atoms.", "The remaining notes are on the crystal's structure and ground state.", "In our tests on compounds of Rh, Ir, Pd, Pt or Au with oxygen or a halogen, the gap in r²SCAN+rVV10 was typically 30 to 50% narrower than HSE06's, which may itself be too wide."], "structure": {"cell": {"a": 4.262, "b": 7.251, "c": 7.703, "alpha": 64.25, "beta": 85.54, "gamma": 82.88}, "sites": [["Pd", "1a", 0, 0, 0], ["S", "2i", 0.0601, 0.513, 0.7399], ["S", "2i", 0.1373, 0.2373, 0.4902], ["S", "2i", 0.1429, 0.7264, 0.2859], ["Br", "2i", 0.4073, 0.832, 0.8572]], "relaxed_in": "r²SCAN+rVV10", "starting_structure": "a calculated one, made by putting other elements into a structure from the Materials Project or the Crystallography Open Database and relaxing it with the learned potential PET-OMat"}, "values": {"mean_charges_e": {"Pd": 0.46, "S": 0.05, "Br": -0.39}, "mean_basin_volumes_Å3": {"Pd": 18.0, "S": 21.9, "Br": 31.8}}, "ground_state": {"method": "r²SCAN+rVV10", "program": "our DFT code", "energy_above_hull_meV_per_atom": 10, "magnetic_order": "none"}, "run_times": {"this_property": ["Our DFT code, r²SCAN+rVV10 single point with Bader charges (9 atoms, 180 k-points): 11 s on 16 vCPUs (Intel Xeon)."]}}